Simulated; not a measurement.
{"fragment": "Ru(acac)2(CO)2", "formula": "RuC12H14O6", "covered_by": "B*, 18 in the cell, or 10.6 a nm²", "abbreviations": {"acac": "acetylacetonate, C5H7O2"}, "face": "Ru(10-15)", "about": "Part of a network of reactions for the thermal atomic layer deposition of Ru on itself. The slab was cut from the crystal at rev-vdW-DF2's lattice (a = 2.711, c = 4.276 Å), and is 7.2 Å thick, with its lowest 50% of atoms held. It has narrow (0001) terraces, between steps of both close-packed sorts. In rev-vdW-DF2's tests of this slab with Cl, CO and an adatom, a finer k-mesh than the energies' moved an energy of adsorption by up to 0.01 eV (0.6%), a wider cell (where the site was the same) by 0.01 eV (0.6%), and more held layers by 0.13 eV (7.0%), where the percentages are of those energies' mean size.", "method": "Plane-wave PAW DFT in our DFT code. rev-vdW-DF2 made the structures and vibrations, from starts that learned potentials proposed, and r²SCAN+rVV10, optB88-vdW and RPBE are single points on those structures. optB88-vdW is close kin to rev-vdW-DF2, so their agreement shows little. RPBE has no dispersion, so it binds large fragments too weakly, to the slab and to each other. A star marks what is adsorbed. Energies are electronic, with no zero-point energy unless they say so. PET-MAD ran with D3 dispersion. The slab is Ru100, with its lowest 50 atoms held, in a cell of 1.69 nm² by 27.5 Å, with a dipole correction. Its k-mesh is 2×2 shifted for structures and 2×2 shifted for energies, which are extrapolated from a Gaussian smearing of 0.2 eV. Each energy had a search for lower electronic states. rev-vdW-DF2's also tested for a magnet, and the other methods have spin only where it found one. In a bond or a structure the slab's atoms are marked (s) and the layer's (l), and z is from the slab's highest atom under the layer alone. Atoms count as bonded within 1.22 times the sum of their covalent radii plus 0.1 Å, and hollows of different stacking aren't told apart. Wavenumbers are with the slab held still, so by the reduced mass the stretch of a bond to one of its atoms is too low, by up to about half where that atom is much the lighter. The layer is held still too, so the stretch of a heavy atom's bond to one of its light atoms can be several times too low. The layer serves as the surface. Its atoms stay near their places in the lowest arrangement found in which all touch the slab, and none of the slab's moves by over about 1.8 Å. Each energy is taken against that layer alone. Whatever the equation names is added to the whole layer. Whether such a layer would form, or last at a process's temperature, isn't tested here.", "the_layer_alone_in_rev-vdW-DF2": {"copies_by_their_bonds": {"B to 5 Ru": 13, "B to 4 Ru": 4, "B to 3 Ru": 1}, "contacts_of_bonding_length_between_copies": {"B–B": 11}, "it_rebuilds_the_face": "It moves atoms of the slab by up to about 1.5 Å."}, "known_errors": ["Against 9 binding energies of H, O and small molecules on Ru, Rh and Ir, derived from measurements, the mean absolute error was 0.33 eV (29% of the mean size) in rev-vdW-DF2, 0.49 (43%) in r²SCAN+rVV10, 0.33 (29%) in optB88-vdW and 0.29 (25%) in RPBE. In rev-vdW-DF2, all of them were too strong. RPBE's error is mostly that of NH₃ and two alkanes, which it binds too weakly or not at all. In rev-vdW-DF2, 7 differences between them of over 0.2 eV (0.61 on average) were 25% off, and 100% had the right sign. So rev-vdW-DF2 missed our pass mark (0.2 eV and 25%, with differences under 50% off and 85% right in sign). Trends between faces are barely tested. No measured case had a halogen, a precursor or a large ligand, or was on Mo or a compound.", "In all 26 whole reactions that were checked against tabulated enthalpies (of metal halides, carbonyls and RuO₄), all four methods put the way from the gaseous precursor to the film too far uphill, by a mean 1.6 to 1.9 eV a molecule (47% to 57% of the mean size). Their spread doesn't show this error, and how it's shared among the steps is unknown.", "That check is of clean faces. Among spectators only two values were checked, water's binding among O on Ru and CO's barrier to burning among O on Rh (with 0.44 of a layer, against the measured 0.5), and the mean absolute error was 0.18 eV (20% of the mean size) in rev-vdW-DF2, 0.33 (37%) in r²SCAN+rVV10, 0.18 (21%) in optB88-vdW and 0.27 (30%) in RPBE. These are too few for a pass.", "A lower arrangement may exist. A fragment that is no step's reactant has seldom had such a start.", "Of 161 random states and tops on covered faces, a search twice as long from another seed found one lower by over 0.1 eV for 29 (18%), by 1.12 eV at most, and only a higher one for 25. It found one for 1 of the 2 that had none.", "In 14 random cases with no spin in the narrower cells, VASP's r²SCAN+rVV10 gave the saddles' heights over their two ends within 0.008 eV of this program's on average (1.0% of their mean size), and 0.04 eV at worst."], "search": "The learned potential PET-MAD relaxed 112 starts, and then 96 changes to the lowest. The starts brought the free molecule down onto the layer, and as that could bond its centre to the surface, 72 more were docked. Another learned potential relaxed the lowest again, with more starts. DFT relaxed 4 of the proposed structures.", "reaction": "Ru(acac)2(CO)2(g) → Ru(acac)2(CO)2*", "its_energy_eV": {"covered": {"rev-vdW-DF2": -2.88, "r²SCAN+rVV10": -3.33, "optB88-vdW": -2.86, "RPBE": -0.05, "range": "3.28 eV, 144% of their mean size (0.47 eV without RPBE)", "signs": "agree"}, "clean": {"rev-vdW-DF2": -3.62, "r²SCAN+rVV10": -4.27, "optB88-vdW": -3.53, "RPBE": -0.35}}, "rise_from_the_clean_face_eV": {"rev-vdW-DF2": 0.74, "r²SCAN+rVV10": 0.94, "optB88-vdW": 0.67, "RPBE": 0.3, "range": "0.64 eV, 97% of their mean size (0.27 eV without RPBE)", "signs": "agree"}, "in_rev-vdW-DF2": {"bonded": "C to 1 Ru (×3); O to 1 Ru", "bonded_on_the_clean_face": "Ru to 2 Ru; C to 1 Ru (×3); O to 1 Ru (×3); C to 3 Ru", "bonds_to_the_slab_Å": {"C6–Ru(s)": [2.23], "O7–Ru(s)": [2.17], "C8–Ru(s)": [2.2], "C22–Ru(s)": [2.28]}, "own_bonds_Å": {"C2–C6": 1.51, "Ru1–O7": 2.14, "C6–O7": 1.39, "C6–C8": 1.44, "C8–C10": 1.44, "C10–C11": 1.5, "Ru1–O15": 2.07, "C10–O15": 1.27, "C16–C20": 1.5, "Ru1–O21": 2.05, "C20–O21": 1.28, "C20–C22": 1.44, "C22–C24": 1.44, "C24–C25": 1.5, "Ru1–O29": 2.06, "C24–O29": 1.28, "Ru1–C30": 1.85, "C30–O31": 1.16, "Ru1–C32": 1.87, "C32–O33": 1.16}, "bader_charge_e": -0.24, "bader_charges_e": {"Ru1": 1.36, "C2": 0.02, "C6": 0.45, "O7": -1.04, "C8": -0.14, "C10": 0.81, "C11": 0.01, "O15": -1.07, "C16": 0.02, "C20": 0.75, "O21": -1.07, "C22": -0.15, "C24": 0.73, "C25": 0.01, "O29": -1.1, "C30": 0.98, "O31": -1.1, "C32": 0.95, "O33": -1.11}, "work_function_eV": {"the_layer_alone": 5.22, "with_it": 4.7}, "wavenumbers_cm-1": "25 34 41 61 68 75 77 85 99 106 119 129 134 168 174 182 196 203 213 227 228 239 249 252 265 306 330 339 361 401 415 430 446 474 488 500 510 524 528 566 582 601 607 629 635 664 671 767 815 823 889 896 912 978 982 989 994 1001 1001 1009 1014 1106 1162 1201 1227 1242 1338 1340 1341 1350 1381 1392 1400 1401 1406 1409 1411 1420 1433 1443 1449 1464 1510 1967 2032 2922 2922 2933 2941 2973 2975 2992 2996 3004 3011 3018 3033 3047 3073", "structure_Å": "Ru1 0.00 0.00 3.52; C2 0.60 3.54 1.94; H3 1.46 3.44 1.27; H4 0.11 4.51 1.74; H5 0.98 3.55 2.97; C6 -0.36 2.39 1.78; O7 0.25 1.15 1.74; C8 -1.71 2.54 2.26; H9 -2.04 3.58 2.39; C10 -2.48 1.59 3.01; C11 -3.96 1.76 3.13; H12 -4.45 1.02 2.46; H13 -4.29 1.55 4.15; H14 -4.28 2.75 2.80; O15 -1.97 0.64 3.67; C16 3.40 -2.44 2.49; H17 3.81 -2.49 3.52; H18 3.50 -3.43 2.02; H19 4.00 -1.72 1.93; C20 1.97 -1.99 2.57; O21 1.82 -0.80 3.03; C22 0.92 -2.93 2.28; H23 1.23 -3.98 2.28; C24 -0.49 -2.68 2.34; C25 -1.45 -3.84 2.33; H26 -1.81 -3.98 3.36; H27 -2.32 -3.59 1.71; H28 -0.99 -4.76 1.96; O29 -1.01 -1.53 2.58; C30 -0.15 -0.97 5.10; O31 -0.23 -1.57 6.08; C32 0.81 1.36 4.51; O33 1.32 2.15 5.19; Ru(s) -1.80 2.24 0.08; Ru(s) 0.36 0.52 -0.33; Ru(s) 0.79 -2.51 0.04"}, "notes": ["Ru(acac)2(CO)2* is bound differently on the clean face (Ru to 2 Ru; C to 1 Ru (×3); O to 1 Ru (×3); C to 3 Ru), so the two faces' values are of unlike states."], "doubts": ["Some of these results are doubtful; see the notes after them."], "notes_on_the_results": {"doubts": ["Ru(acac)2(CO)2* moves an atom of the slab or the layer by 0.81 Å, so it doesn't simply lie on the face as that was cut.", "In rev-vdW-DF2 1 of 5 starts of Ru(acac)2(CO)2* on the clean face didn't stay as they were. The lowest of those became Ru(acac)2(CO)* + CO*, 0.40 eV below the given state, which may be short-lived."]}, "run_times": ["a search for a fragment's layers with the learned potential PET-MAD (140 atoms): 4,195 s on 16 vCPUs (Intel Xeon).", "anneals by molecular dynamics, and relaxations with a learned potential, and not DFT (118 atoms): 108 s on one shared H100.", "relaxations with a learned potential, and not DFT, 2 runs (118 to 151 atoms): 1 to 65 s each on one shared H100.", "rev-vdW-DF2 relaxation of a slab in our DFT code, 9 runs (118 to 151 atoms): 183 to 1,609 s each on 16 vCPUs (AMD EPYC, Intel Xeon).", "rev-vdW-DF2 single point on a slab in our DFT code, with a search for lower electronic states, 5 runs (118 to 151 atoms): 131 to 1,126 s each on 16 vCPUs (AMD EPYC, Intel Xeon).", "a search for a fragment's poses with the learned potential PET-MAD (151 atoms): 4,537 s on 16 vCPUs (Intel Xeon).", "r²SCAN+rVV10 single point on a slab in our DFT code, with a search for lower electronic states, 2 runs (118 to 151 atoms): 407 to 413 s each on 16 vCPUs (AMD EPYC, Intel Xeon).", "optB88-vdW single point on a slab in our DFT code, with a search for lower electronic states, 2 runs (118 to 151 atoms): 115 to 125 s each on 16 vCPUs (AMD EPYC).", "RPBE single point on a slab in our DFT code, with a search for lower electronic states, 2 runs (118 to 151 atoms): 77 to 81 s each on 16 vCPUs (AMD EPYC, Intel Xeon).", "rev-vdW-DF2 force constants of an adsorbate by finite differences in our DFT code, 6 runs (151 atoms): 1,663 to 4,100 s each on 16 vCPUs (AMD EPYC, Intel Xeon)."]}